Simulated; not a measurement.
{"step": "CH3* + O* → CH2* + OH*", "face": "Cu(111)", "about": "Part of a network of reactions for the thermal atomic layer deposition of Cu on itself. The slab was cut from the crystal at rev-vdW-DF2's lattice (a = 3.608 Å), and is 6.2 Å thick, with its lowest 50% of atoms held. In rev-vdW-DF2's tests of this slab with Cl, CO and an adatom, a finer k-mesh than the energies' moved an energy of adsorption by up to 0.02 eV (1.4%), a wider cell (where the site was the same) by 0.03 eV (2.2%), and more held layers by 0.04 eV (3.0%), where the percentages are of those energies' mean size.", "method": "Plane-wave PAW DFT in our DFT code. rev-vdW-DF2 made the structures and vibrations, from starts that learned potentials proposed, and r²SCAN+rVV10, optB88-vdW and RPBE are single points on those structures. optB88-vdW is close kin to rev-vdW-DF2, so their agreement shows little, and RPBE has no dispersion, so it binds large fragments too weakly. A star marks what is adsorbed. Each fragment is alone in its cell on a clean face, where a film that grows is crowded and rough. Energies are electronic, with no zero-point energy unless they say so. The slab is Cu64, with its lowest 32 atoms held, in a cell of 0.90 nm² by 22.5 Å, with a dipole correction. Its k-mesh is 2×2 shifted for structures and 4×4 shifted for energies, which are extrapolated from a Gaussian smearing of 0.2 eV. Each energy had a search for lower electronic states. rev-vdW-DF2's also tested for a magnet, and the other methods have spin only where it found one. Wavenumbers are with the slab held still, so by the reduced mass the stretch of a bond to one of its atoms is too low, by up to about half where that atom is much the lighter. Reactants and products are each at their lowest found, and apart, from runs that aren't among those timed here. Atoms count as bonded within 1.22 times the sum of their covalent radii plus 0.1 Å, and hollows of different stacking aren't told apart.", "search": "The learned potential PET-MAD began 18 scans and 40 guesses with the bonds half made, and refined the lowest, which it also tried at 24 other places. Another learned potential climbed from 32 copies of the lowest tops. DFT tried 3 of the lowest paths, and a lower one may exist. Moves between sites and conformers are taken to be faster than the step. One calculator jumped between all these structures, which is the likely cause of any warning on its trajectory's energy.", "known_errors": ["Against 15 barriers of small molecules on Ru, Rh, Ir and NiAl, derived from measurements (three are those of functionals that match molecular beams, one of them RPBE), the mean absolute error was 0.41 eV (46% of the mean size) in rev-vdW-DF2, 0.50 (55%) in r²SCAN+rVV10, 0.35 (39%) in optB88-vdW and 0.16 (18%) in RPBE. On average rev-vdW-DF2 put the 7 from the gas 0.56 eV (77%) too low, the 5 splittings on the surface 0.29 eV (31%) too low and the 3 recombinations 0.28 eV (22%) too high. In rev-vdW-DF2, 29 differences between them of over 0.2 eV (0.87 on average) were 58% off, and 86% had the right sign. So rev-vdW-DF2 missed our pass mark (0.2 eV and 25%, with differences under 50% off and 85% right in sign). RPBE met it. Trends between faces are barely tested. No measured case had a halogen, a precursor or a large ligand, or was on Mo or a silicide.", "A random 162 steps were searched again on PET-MAD alone, about three times as hard and from another seed. In rev-vdW-DF2 its top was over 0.1 eV lower (about 14% of a typical barrier) in 24, and that much higher in 11. Only 10 of the lower ones were converged saddles that lead to the products, and those were at most 0.5 eV lower.", "As a test of the program alone, VASP made r²SCAN+rVV10 single points on the same structures for 1099 steps of smaller fragments without spin. Its barriers differed from our DFT code's by a mean 0.004 eV (0.6% of their mean size), and by at most 0.03."], "outcome": "The top is a saddle that was converged on DFT's forces, with a negative curvature along its mode. DFT relaxations from its two sides gave the structures before and after it. Those could stop at 0.05 eV/Å, so either may be a shelf and no true minimum.", "top_above_the_reactants_eV": {"rev-vdW-DF2": 1.13, "r²SCAN+rVV10": 1.22, "optB88-vdW": 1.19, "RPBE": 1.17, "range": "0.09 eV, 8% of their mean size (0.09 eV without RPBE)"}, "reaction_energy_eV": {"rev-vdW-DF2": 0.22, "r²SCAN+rVV10": 0.21, "optB88-vdW": 0.25, "RPBE": 0.3, "range": "0.09 eV, 37% of their mean size (0.04 eV without RPBE)", "signs": "agree"}, "rates": {"about": "By transition-state theory, at kT/h over the highest in free energy of the top and the two sides, with no tunnelling, diffusion or count of equivalent paths. Where two fragments meet, a constant is per site, and is to be multiplied by both coverages. The adsorbate's atoms vibrate harmonically on a rigid slab, with imaginary modes and those under 50 cm⁻¹ raised to that, which understates the entropy of what is loosely bound.", "°C": [200, 300, 400], "forward": {"rev-vdW-DF2_zero_point_change_to_the_top_eV": -0.15, "rev-vdW-DF2_prefactor_over_the_top_at_300_°C_per_s": "4.6e+12", "log10_rate_constant_per_s": {"rev-vdW-DF2": [2.2, 4.1, 5.4], "r²SCAN+rVV10": [1.3, 3.3, 4.7], "optB88-vdW": [1.6, 3.6, 5.0], "RPBE": [1.8, 3.7, 5.1], "range": [0.9, 0.8, 0.7], "range_without_RPBE": [0.9, 0.8, 0.7]}}, "backward": {"rev-vdW-DF2_zero_point_change_to_the_top_eV": -0.1, "rev-vdW-DF2_prefactor_over_the_top_at_300_°C_per_s": "3.0e+12", "log10_rate_constant_per_s": {"rev-vdW-DF2": [3.9, 5.4, 6.4], "r²SCAN+rVV10": [2.8, 4.5, 5.6], "optB88-vdW": [3.6, 5.1, 6.2], "RPBE": [4.3, 5.7, 6.7], "range": [1.5, 1.2, 1.1], "range_without_RPBE": [1.1, 0.9, 0.8]}}}, "in_rev-vdW-DF2": {"apart": {"CH3*": "C to 3 Cu", "O*": "O to 3 Cu", "CH2*": "C to 3 Cu", "OH*": "O to 3 Cu"}, "along_the_path": {"before": {"eV_against_the_top_on_the_structures_mesh": -1.18, "parting_C1–H2_Å": 1.11, "forming_H2–O5_Å": 3.93, "bonded": "C to 3 Cu; O to 3 Cu"}, "top": {"eV_against_the_top_on_the_structures_mesh": 0.0, "parting_C1–H2_Å": 1.43, "forming_H2–O5_Å": 1.25, "bonded": "C to 3 Cu; O to 2 Cu"}, "after": {"eV_against_the_top_on_the_structures_mesh": -0.87, "parting_C1–H2_Å": 4.0, "forming_H2–O5_Å": 0.97, "bonded": "C to 3 Cu; O to 3 Cu"}}, "at_the_top": {"bonds_to_the_slab_Å": {"C1–Cu(s)": [2.08, 2.14, 2.16], "O5–Cu(s)": [1.92, 1.93]}, "own_bonds_Å": {"C1–H3": 1.12, "C1–H4": 1.1, "H2–O5": 1.25}, "bader_charge_e": -1.15, "bader_charges_e": {"C1": -0.61, "H2": 0.4, "H3": 0.03, "H4": 0.05, "O5": -1.0}, "work_function_eV": {"clean": 5.02, "with_it": 5.03}, "d_band_centre_of_the_bonded_atoms_when_clean_eV": -2.44, "largest_move_of_a_slab_atom_Å": 0.14, "wavenumbers_cm-1": "1563i 158 197 315 391 397 444 530 562 697 1215 1292 1306 2778 2952", "structure_Å": "C1 0.00 0.00 1.56; H2 -0.74 1.22 1.69; H3 0.91 0.48 2.01; H4 -0.28 -0.80 2.26; O5 -1.13 2.36 1.36; Cu(s) -1.24 0.56 -0.01; Cu(s) 0.11 -1.56 0.11; Cu(s) 1.40 0.60 0.03; Cu(s) -2.53 2.86 0.13; Cu(s) 0.15 2.93 0.05"}}, "run_times": ["a search for a fragment's poses with the learned potential PET-MAD (68 atoms): 76 s on 16 vCPUs (AMD EPYC).", "a search for a step's saddles with the learned potential PET-MAD (69 atoms): 679 s on 16 vCPUs (Intel Xeon).", "rev-vdW-DF2 search for a saddle and its ends in our DFT code, with the learned potential PET-MAD choosing the steps (69 atoms): 696 s on 16 vCPUs (AMD EPYC).", "rev-vdW-DF2 relaxation of a slab in our DFT code (64 atoms): 33 s on 16 vCPUs (AMD EPYC).", "rev-vdW-DF2 single point on a slab in our DFT code, with a search for lower electronic states, 3 runs (64 to 69 atoms): 61 to 1,254 s each on 16 vCPUs (AMD EPYC, Intel Xeon).", "r²SCAN+rVV10 single point on a slab in our DFT code, with a search for lower electronic states, 2 runs (64 to 69 atoms): 156 to 929 s each on 16 vCPUs (AMD EPYC, Intel Xeon).", "optB88-vdW single point on a slab in our DFT code, with a search for lower electronic states, 2 runs (64 to 69 atoms): 51 to 90 s each on 16 vCPUs (AMD EPYC).", "RPBE single point on a slab in our DFT code, with a search for lower electronic states, 2 runs (64 to 69 atoms): 42 to 55 s each on 16 vCPUs (AMD EPYC).", "searches for saddles and their ends with a learned potential, and not DFT (69 atoms): 17 s on one shared H100.", "rev-vdW-DF2 force constants of an adsorbate by finite differences in our DFT code (69 atoms): 572 s on 16 vCPUs (Intel Xeon)."]}